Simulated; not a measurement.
{"formula": "SrIrAl4Si2", "space_group": "P4/mmm", "property": "electric field gradients and quadrupole couplings", "method": {"name": "r²SCAN", "program": "dft", "known_error": "These runs use's own PAW data, which differ from the ground state's."}, "notes": ["The gradients are for atoms at rest. Vzz is the tensor's principal value of largest size. A coupling is the size of eQVzz/h, for the isotope's tabulated quadrupole moment Q (Stone, IAEA, INDC(NDS)-0833, 2021).", "Spin–orbit coupling is left out, which can move the gradients at and beside Ir. In our tests it moved some heavy elements' by next to nothing, and Bi's in Bi₂Se₃ by over half."], "caution": "Some of these results are doubtful; see the notes after them.", "values": {"sites": {"Sr": {"Vzz_1e21_V_per_m2": 3.3, "asymmetry": 0.0, "isotope": "87Sr", "quadrupole_coupling_size_MHz": 24.4, "highest_NQR_line_MHz": 4.06}, "Ir": {"Vzz_1e21_V_per_m2": -7.56, "asymmetry": 0.0, "Vzz_axis": "along c", "isotope": "191Ir", "quadrupole_coupling_size_MHz": 149, "highest_NQR_line_MHz": 74.6}, "Al": {"Vzz_1e21_V_per_m2": 2.94, "asymmetry": 0.83, "isotope": "27Al", "quadrupole_coupling_size_MHz": 10.4, "highest_NQR_line_MHz": 2.83}, "Si": {"Vzz_1e21_V_per_m2": 1.7, "asymmetry": 0.0}}}, "structure": {"cell": {"a": 4.215, "c": 8.328}, "sites": [["Sr", "1a", 0, 0, 0], ["Ir", "1b", 0, 0, 0.5], ["Al", "4i", 0, 0.5, 0.3342], ["Si", "2h", 0.5, 0.5, 0.1439]], "relaxed_in": "r²SCAN", "starting_structure": "a calculated one, made by putting other elements into a structure from the Materials Project or the Crystallography Open Database and relaxing it with the learned potential PET-OMat"}, "ground_state": {"method": "r²SCAN", "program": "dft", "energy_above_hull_meV_per_atom": 0, "magnetic_order": "none"}, "notes_on_the_results": {"notes": ["By Löwdin's projections in the DFT code, Ir's d orbitals hold 8.28 electrons, and dxy + dx²−y² − (dxz + dyz)/2 − dz² is 0.00, with z along the axis of Vzz. These counts move charge from anions to cations, so they compare only between sites with like neighbours, and to about 0.03 electron. A positive imbalance makes Vzz more positive, but uneven p orbitals, which aren't counted, often outweigh it.", "The gradient at Ir is less sure than the known error says.", "At Sr, Al and Si, a coarser mesh of k-points may change the gradient by up to a quarter, or by 0.04 × 10²¹ V/m² where it is small.", "Where the asymmetry is near 1, Vzz's sign and axis say little."]}, "run_times": {"this_property": ["r²SCAN single point with electric field gradients (8 atoms, 2,700 k-points): 59 s on 4 vCPUs (Intel Xeon).", "r²SCAN single point with electric field gradients on a coarser k-mesh as a check (8 atoms, 1,210 k-points): 19 s on 4 vCPUs (Intel Xeon).", "r²SCAN single point (8 atoms, 576 k-points): 12 s on 4 vCPUs (AMD EPYC).", "Together these used 6.0 vCPU-minutes."]}}